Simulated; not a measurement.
{"formula": "Ba2Cu2O3", "space_group": "C2/m", "property": "vacancy", "of": {"defect": "O vacancy", "site": ["O", "2a", 0, 0, 0], "charge": 0}, "method": {"name": "r²SCAN supercell, relaxed in a fixed cell", "program": "dft", "known_error": "In 25 pure metals the vacancy's energy was 0.3 eV from the measured one on average and up to 1.1 eV off, and O's in twelve oxides 0.8 eV and up to 1.9; no alloy or metallic compound was checked, and of magnetic compounds only two oxides, whose O vacancies were 0.3 and 0.9 eV too high."}, "notes": ["It is in a supercell of 63 atoms that repeats every 11.4 Å.", "In the compound the chemical potential of O is at most its element's, and wherever it is lower, the vacancy costs less by as much.", "Only the neutral defect was calculated, though in a crystal with a gap a charged one may cost less.", "An element's sites are numbered in the order in which the structure lists them.", "The remaining notes are on the crystal's structure and ground state.", "r²SCAN binds monovalent Cu in oxides too weakly against divalent Cu and the metal, by about 0.1 eV for each Cu atom in our test against measurement. So it makes Cu₂O unstable against CuO and Cu, though the real one is stable.", "r²SCAN puts Cu's and Ag's filled d levels too high, so such a compound's gap is typically 0.8 to 1.5 eV too narrow, and can close."], "structure": {"cell": {"a": 13.34, "b": 4.073, "c": 5.584, "beta": 103.07}, "sites": [["Ba", "4i", 0.3659, 0, 0.7061], ["Cu", "4i", 0.0839, 0, 0.7866], ["O", "2a", 0, 0, 0], ["O", "4i", 0.17, 0, 0.59]], "relaxed_in": "r²SCAN", "starting_structure": "a calculated one from the Alexandria database"}, "values": {"formation_energy_with_its_atom_put_in_its_element_eV": 4.48, "the_same_with_no_atom_moved_eV": 5.31, "element_as": "O₂ molecules", "change_of_net_moment_muB": 0.0}, "ground_state": {"method": "r²SCAN", "program": "dft", "energy_above_hull_meV_per_atom": 41, "magnetic_order": "none"}, "notes_on_the_results": {"notes": ["Of the sites that DFT relaxed, the cheapest is O1.", "Relaxing moves the nearest atoms: 2 Cu by 0.56 Å inwards. The only distance that shortens by 0.4 Å or more, to under 3.6 Å, is Cu–Cu, from 3.62 to 2.50 Å.", "The crystal's gap in r²SCAN is 2.17 eV, and the vacancy leaves no level deep in it, and no free electrons or holes. Its filled levels lie in the valence band or near it, so any electrons that it frees lie that low, which doesn't rule out a deep donor.", "A learned potential (PET-OMat) gave DFT its first guesses, and found no other low minimum by pushing the atoms around this vacancy. From the undistorted crystal, DFT reached the same energy. Also relaxed: O2, 0.06 eV higher (its largest move is Cu's 0.19 Å and its highest filled level lies about 0.6 eV above the valence band)."]}, "run_times": {"this_property": ["The learned potential PET-OMat, relaxations of a supercell with a vacancy (62 atoms, 2 defect positions): 75 s on 16 vCPUs (Intel Xeon).", "r²SCAN relaxation in a fixed cell, 3 runs (4 k-points): from 17 s (62 atoms, 6 steps) to 34 s (62 atoms, 7 steps) on 16 vCPUs (Intel Xeon), summing to 68 s.", "r²SCAN relaxation in a fixed cell (62 atoms, 4 k-points, 7 steps): 61 s on 4 vCPUs (Intel Xeon).", "r²SCAN single point, 6 runs (62 atoms): from 18 s (4 k-points, spin-polarised) to 43 s (16 k-points) on 16 vCPUs (Intel Xeon), summing to 3.0 min.", "r²SCAN single point, 6 runs: from 5 s (7 atoms, 36 k-points) to 70 s (62 atoms, 4 k-points, spin-polarised) on 4 vCPUs, summing to 3.2 min.", "Together these used 1.7 vCPU-hours.", "Its runs, timed or not, include those on the perfect crystal, but not any shared ones behind its element's energy."]}}